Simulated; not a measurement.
{"formula": "Cr3GeN", "space_group": "P-42_1m", "property": "surface energy and work function", "of": {"face": "(1 0 0)", "termination": "Cr, with CrGeN at 1.19 Å beneath it as cut"}, "method": {"name": "r²SCAN on a slab", "program": "our DFT code", "known_error": "In our r²SCAN tests on four faces of Fe and Ni, work functions were 0.25 to 1.0 eV too low, and Fe's mean surface energy matched measurement; other magnets' are untested."}, "notes": ["The slab was started in the crystal's magnetic order, and no other was tried at the face.", "The surface stress is rough: in our test on one face of a metal, it went from 0.8 to 1.9 N/m with the mesh and the thickness.", "The moments are sizes, for each element's outermost atoms, however deep those lie. Each is within a sphere whose radius is about 0.4 of its atom's shortest bond, so a change in that bond at the face changes the value by that alone.", "The cut breaks 35.5 Cr–Cr (2.65 to 3.03 Å), 17.8 Cr–Ge (2.74 to 2.80 Å) and 8.9 Cr–N (2.01 Å) bonds per nm², for the two new faces together.", "The slab is bare and stoichiometric. A learned potential (PET-OMat) chose its cut and starting positions, from which r²SCAN relaxed it, with its middle held. A reconstruction may have been missed, and no other thickness was tried.", "The remaining notes are on the crystal's structure and ground state.", "A real form can lie above another if it is made at high pressure or temperature. DFT can also misrank two forms, as r²SCAN puts rutile above anatase, and hcp Co above bcc.", "r²SCAN can give a metal moments that are too large, or that the real one lacks, and can choose the wrong order.", "r²SCAN's large moments on Cr made several metals' volumes over 5% too large in our tests.", "r²SCAN puts the magnetic metals Cr, Fe and Co too low in energy beside many of their compounds, so this crystal's energy above the hull may be too high."], "caution": "The crystal's structure or ground state is in some doubt; see the notes after the results.", "values": {"surface_energy_J_per_m2": 1.56, "work_function_eV": 3.57, "tensile_surface_stress_averaged_over_directions_N_per_m": 0.7, "outer_atoms_move_out_from_slab_middle_A": {"Cr": -0.21}, "moment_within_spheres_of_topmost_atoms_μB": {"Cr": 2.87}, "their_moment_within_spheres_in_the_crystal_μB": {"Cr": 2.4}}, "structure": {"cell": {"a": 5.583, "c": 4.032}, "sites": [["Cr", "2a", 0, 0, 0], ["Cr", "4e", 0.2135, 0.7135, 0.4344], ["Ge", "2c", 0, 0.5, 0.9504], ["N", "2b", 0, 0, 0.5]], "relaxed_in": "r²SCAN", "starting_structure": "a measured one from the Crystallography Open Database", "slab": {"atoms": 40, "thickness_A": 11.2, "surface_cell": {"a": 5.58, "b": 8.06, "gamma": 90.0}}}, "ground_state": {"method": "r²SCAN", "program": "our DFT code", "energy_above_hull_meV_per_atom": 33, "magnetic_order": "antiferromagnetic"}, "repeats": [{"of": "a slab", "report": ["VASP repeated this slab, with its atoms where our DFT code left them. Its figures, with our DFT code's in brackets, are: surface energy 1.56 J/m² (1.56 J/m²); surface stress 0.7 N/m (0.7 N/m); work function 3.57 eV (3.57 eV).", "Its runs were for 2 slabs together."]}], "notes_on_the_results": {"notes": ["The remaining notes are on the crystal's structure and ground state.", "Its volume ends 8% larger than in the measured structure from which it began, which is beyond the usual error.", "Another structure of this formula, one built by analogy with a form of V₃GeN, in space group Cmcm, lies 17 meV per atom below the crystal."]}, "run_times": {"this_property": ["The learned potential PET-OMat, first guess at the structure, which DFT may not use (20 atoms): 7 s on 4 vCPUs (Intel Xeon).", "The learned potential PET-OMat, screening and relaxations of candidate slabs, 4 runs: from 54 s (at most 96 atoms, 1 face) to 2.8 min (at most 96 atoms, 7 faces) on 16 vCPUs (AMD EPYC), summing to 7.6 min.", "Our DFT code, r²SCAN relaxation in a fixed cell, 3 runs (spin-polarised, cell with vacuum): from 88 s (40 atoms, 49 k-points, 8 steps) to 3.9 min (60 atoms, 25 k-points, 7 steps) on 16 vCPUs, summing to 7.0 min.", "Our DFT code, r²SCAN single point, 6 runs (spin-polarised): from 38 s (20 atoms, 840 k-points) to 3.8 min (60 atoms, 49 k-points, cell with vacuum) on 16 vCPUs, summing to 11 min.", "Together these used 6.9 vCPU-hours.", "These runs were for 3 cuts of its faces together."]}}